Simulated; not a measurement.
{"property": "migration barrier of a dopant or an impurity", "host": "Ge", "host_structure": "diamond-cubic", "guest": "P", "defect": "interstitial P", "charge": -1, "unpaired_electrons": 0, "choice_of_charge": "A rough first look in r²SCAN tried the charges +3, +1, 0 and −1, and set aside +3, for which it had no lowest form that held its carriers. This one was taken as the lowest of the rest over part of the gap. It needn't be the stable one at a given Fermi level.", "definition": "The highest point of the lowest path that was found on which the guest can travel without end in at least one direction, counted from the defect's lowest form (a form is a relaxed local minimum), at a fixed charge and spin. As for diffusion in equilibrium, the path needn't pass through that form, though a guest that starts there has to get out of it first. The guest may take a host atom's site while that atom stays beside it (within 3.3 Å for the lowest form, unless the path has a lower one, and about 4.7 Å on the way, or 0.3 Å more in the larger cell). It leaves out the energy to form the defect, and any trapping at others.", "method": "Plane-wave PAW DFT in our DFT code, on the host's r²SCAN lattice, with the supercell fixed and all atoms free. Forms were relaxed from many starts and joined by climbing-image elastic bands, in r²SCAN at 420 eV, in 64 sites with 2×2×2 k-points. The search then went on from its low forms and hops in 216 sites with one mean-value k-point. In all it took 92 relaxations and 57 bands in r²SCAN. r²SCAN's barrier is from single points on the deciding structures, at 520 eV with 2×2×2 k-points. HSE06's adds to each of those the change from r²SCAN to HSE06 in the 64-site cell, where both relaxed the forms and the bands. HSE06 had no search of its own. The barrier has no spin polarisation. Single points at 420 eV, with the searches' k-points, then tested the lowest form and the highest saddle against r²SCAN's triplet and, if that lay under 2.5 eV above, against a start with opposite spins. Warnings about magnetism can come from those. A charged cell has a uniform background, and no correction, which would nearly cancel in a barrier. There is no zero-point, thermal, spin–orbit or added dispersion term.", "known_errors": "Against measured barriers of interstitials, r²SCAN missed 13 in covalent semiconductors, mostly silicon, by 0.11 eV on average (at worst 0.75 too low); 5 of H, Li and He in TiO₂, SnO₂ and In₂O₃ by 0.42 eV on average (at worst 1.15 too low); and 10 loosely measured ones, most in nitrides, by 0.43 eV on average (at worst 1.15 too low). HSE06 did about as well. None was of a halogen or in HfO₂, ZrO₂ or Al₂O₃, and a measured barrier can include trapping or be along a harder direction. The search can miss a lower form or path. A second one, with other random starts and twice the effort, moved 3 of 97 barriers by over 0.1 eV. VASP, on the same structures, came within 0.02 eV of 18 r²SCAN barriers of closed-shell defects in hosts with a gap, on average, and 0.11 at worst.", "doubts": ["Some of these results are doubtful; see the notes after them."], "migration_barrier_eV": {"r2SCAN": null, "HSE06": null}, "why_null": {"r2SCAN": "At the highest saddle, r²SCAN has a spin-polarised state 0.07 eV lower, in which electrons have spread into the host's conduction band, so the defect doesn't hold this charge there.", "HSE06": "At the highest saddle, r²SCAN has a spin-polarised state 0.07 eV lower, in which electrons have spread into the host's conduction band, so the defect doesn't hold this charge there."}, "path": {"about": "Structures and energies here are r²SCAN's as relaxed, before the final single points, and energies count from form A. A letter stands for all of a form's copies by symmetry, and a hop may be taken either way. Up to five of the lowest forms are listed, with those on the path. Other atoms than those named may lie well off their sites. A hop's end can differ from its form's energy, since with few k-points the copies do, and since nearly alike structures count as one form.", "forms": {"A": {"r2SCAN_energy_eV": 0.0, "is": "P between the sites. Nearest to the guest are 3 Ge at 2.28 to 2.30 Å."}, "B": {"r2SCAN_energy_eV": 0.01, "is": "P between the sites. Nearest to the guest are 2 Ge at 2.22 Å and 2 Ge at 2.74 to 2.75 Å."}}, "hops": [{"hop": 1, "between": ["A", "A"], "largest_moves": "Ge by 1.6 Å", "r2SCAN_energies_along_it_eV": [0.01, 0.12, 0.4, 0.31, 0.07, 0.0], "is_the_highest": true}, {"hop": 2, "between": ["B", "A"], "largest_moves": "P by 0.7 Å, Ge by 0.6 Å, Ge by 0.6 Å and Ge by 0.6 Å", "r2SCAN_energies_along_it_eV": [0.08, 0.11, 0.2, 0.08, 0.06]}, {"hop": 3, "between": ["B", "B"], "largest_moves": "P by 2.1 Å", "r2SCAN_energies_along_it_eV": [0.08, 0.15, 0.07, 0.08, 0.07, 0.01]}], "a_sequence_of_hops_that_repeats": [1, 2, 3, 2], "at_the_highest_saddle": "Nearest to the guest are 3 Ge at 2.21 to 2.32 Å."}, "r2SCAN_as_relaxed_by_sites_in_the_supercell_eV": {"64": 0.48, "216": 0.4, "64, for the larger cell's form and saddle": 0.48}, "structures": {"about": "The cells are the host's r²SCAN ones. The atoms are those within 4.5 Å of the guest, in Å from it, as r²SCAN relaxed them. The saddle needn't lie beside the lowest form.", "space_group": "Fd-3m (227)", "conventional_cell_ang": [[5.675, 0.0, 0.0], [0.0, 5.675, 0.0], [0.0, 0.0, 5.675]], "supercell_ang": [[0.0, -17.025, 0.0], [-17.025, 0.0, 0.0], [0.0, 0.0, -17.025]], "lowest_form": ["P 0.00 0.00 0.00", "Ge 2.01 -1.07 0.08", "Ge -0.53 0.93 -2.03", "Ge -0.77 -1.98 0.90", "Ge -1.85 2.42 -0.60", "Ge -1.94 -0.50 2.42", "Ge 2.89 1.00 0.95", "Ge 1.14 2.25 2.19", "Ge -3.20 0.95 0.87", "Ge -0.31 0.88 3.66", "Ge -0.32 3.71 0.83", "Ge 1.16 -3.10 2.05", "Ge 2.67 -1.96 -2.04", "Ge -1.81 -0.55 -3.46", "Ge -1.89 -3.46 -0.63", "Ge 1.11 2.27 -3.33", "Ge -3.22 -1.93 -2.01"], "highest_saddle": ["P 0.00 0.00 0.00", "Ge 0.61 2.09 -0.38", "Ge -0.91 -0.55 -2.05", "Ge 2.04 -0.56 0.94", "Ge -2.39 -1.81 -0.55", "Ge 0.58 -1.83 2.44", "Ge -1.01 3.00 1.07", "Ge -2.21 1.18 2.26", "Ge -0.88 -3.13 0.92", "Ge -3.67 -0.25 0.87", "Ge -0.82 -0.27 3.72", "Ge 0.61 -1.78 -3.45", "Ge 3.48 -1.78 -0.58", "Ge 2.10 2.79 -2.06", "Ge 3.28 1.18 2.21", "Ge -2.21 1.18 -3.29", "Ge 1.99 -3.15 -1.96"]}, "notes_on_the_results": {"doubts": ["At the lowest form or the saddle a carrier is only weakly bound, and spreads over much of the supercell.", "The program warned of excitonic_instability at the lowest form or on the highest hop, so an electronic state may not be the lowest."]}, "warnings_in_any_run_including_those_set_aside": {"cutoff_below_recommended": "The cutoff of 420 eV is below the recommended 500 eV.", "lost_moment": "An atom or the cell lost its initial magnetic moment.", "changed_spin": "The magnetic moment of an atom or the cell changed by 0.1 Bohr magnetons between two SCF runs.", "neb_end_point": "The first end point has a residual force of 0.121 eV/Å, so the barrier from this end point is underestimated.", "excitonic_instability": "This calculation may have missed a lower-energy state that has a band gap or unpaired electrons.", "neb_electronic_states": "The barrier may be based on energies from two different electronic states.", "gap_may_close": "The band gap may be spurious or overestimated because this calculation uses exact exchange with too few k-points."}, "run_times": ["a first look at one charge, with several r²SCAN relaxations side by side, in our DFT code (65 atoms): 1,086 s on 16 vCPUs (AMD EPYC).", "a stretch of the search, which is many r²SCAN relaxations and elastic bands, in our DFT code, 5 runs (65 atoms): 1,585 to 6,587 s each on 16 vCPUs (AMD EPYC).", "r²SCAN single point, in our DFT code, 2 runs (65 atoms): 66 to 103 s each on 16 vCPUs (AMD EPYC).", "a stretch of the search, which is many r²SCAN relaxations and elastic bands, in our DFT code (217 atoms): 4,822 s on 32 vCPUs (AMD EPYC).", "r²SCAN single point, at the higher cutoff and on the finer mesh, in our DFT code, 3 runs (217 atoms): 461 to 548 s each on 16 vCPUs (AMD EPYC).", "relaxations in r²SCAN and then in HSE06, in our DFT code (65 atoms): 332 s on 16 vCPUs (AMD EPYC).", "elastic bands in r²SCAN and then in HSE06, with their ends' relaxations, in our DFT code, 2 runs (65 atoms): 1,849 to 1,895 s each on 16 vCPUs (AMD EPYC).", "HSE06 single point, in our DFT code (65 atoms): 296 s on 16 vCPUs (AMD EPYC).", "r²SCAN single points that test a closed shell against spin-polarised states, in our DFT code (217 atoms): 673 s on 32 vCPUs (AMD EPYC).", "r²SCAN and HSE06 single points that test a closed shell against spin-polarised states, in our DFT code, 2 runs (65 atoms): 1,730 to 1,870 s each on 16 vCPUs (AMD EPYC)."]}